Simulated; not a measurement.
{"molecule": "InMe2(NSi2H6)", "what": "The cross section and rate for the ionisation of (disilylamido)dimethylindium by electrons, with its polarisability, in the gas", "formula": "C2H12InNSi2", "ligands": {"Me": "methyl", "NSi2H6": "disilylamido"}, "about": "Each species is calculated as one molecule in vacuum, in its lowest form found. Molecules are chosen to fill series, and some have never been made.", "series": ["The ions of MMe2(NSi2H6), in the gas", "The ions of InMe2X, in the gas"], "method": {"structure": "The lowest form found of the neutral, a singlet, from starts that the learned potential OrbMol-v2 proposed. It was relaxed in ωB97X-D3(BJ), in PySCF.", "cross_section": "The binary-encounter-Bethe (BEB) model of Kim and Rudd (Phys. Rev. A 50, 3954), a formula with no fitted constant, on the binding and kinetic energies of Hartree–Fock orbitals from PySCF 2.15.1. Those are in def2-TZVP. The level with the largest share (98%) of the orbital that ωB97X-D3(BJ)'s ion lacks is moved to ωB97M-V's vertical ionisation energy, as is any that lies above that, and the others keep Hartree–Fock's energies, which are often too deep. The rates depend strongly on those levels, so they're rougher than the peak. It's the total over all the ions that a collision gives, but leaves out excitation followed by autoionisation. Orbitals of like energies are listed together. Atoms beyond Ne have that basis uncontracted, and SBKJC core potentials, after Huo and Kim (Chem. Phys. Lett. 319, 576). Ionisation from those cores is left out.", "on_G₀W₀'s_levels": "The same sum, on ωB97X-D3(BJ)'s orbitals in that basis, with their binding energies from PySCF's G₀W₀ (density-fitted, by analytic continuation), and with no level moved. Each estimates a band of the photoelectron spectrum, without spin–orbit coupling, though beyond about 20 eV a real band often breaks up into satellites. Levels that DFT puts deeper than 40 eV only keep DFT's energies, and are marked so. A level's make-up is Löwdin's, in the free atoms' orbitals.", "dipole_and_polarisability": "ωB97M-V without its VV10 term, in PySCF, with all electrons in x2c-TZVPPall and diffuse functions. The polarisability is the electronic part alone, from the dipole in small static fields."}, "checks_against_measurements": ["On 13 measured peak cross sections of main-group molecules (etchants, CO2 and halides of Si, Ga, Ge and Sn), BEB on Hartree–Fock's levels is off by a mean of 1.54 Å² (20.6%), and it misses the limits that were set beforehand (20% in values, 50% in their differences, and 85% of those with the right sign). Its mean signed error is -9.8%, and its largest is 3.71 Å². Its differences between related molecules are 38% off, and 10 of the 11 that are clearly not zero have the right sign. On those 13, BEB on G₀W₀'s levels is off by 22.7%, and misses the limits too. On 7 more (alcohols, oxides of nitrogen and C2H2), which are too few to judge, the two are off by 12.5% and 20.6%, or 16.1% and 19.5% with a rough value for SiMe4.", "The rates, and the cross sections away from the peak, aren't checked.", "On 240 measured photoelectron bands up to 20 eV, of 50 small closed-shell molecules with no metal (matched in order), G₀W₀ is off by a mean of 0.24 eV (1.6%) and at most 1.0 eV, which passes the limit of 3% that was set beforehand. On 58 measured first bands of closed shells, many with heavy atoms, G₀W₀ is off by a mean of 0.15 eV (1.3%) and at most 0.5 eV, which passes the limit of 3% that was set beforehand. Radicals' aren't checked.", "On 16 measured polarisabilities (of hydrides, halides, three metallocenes and OsO4), ωB97M-V is off by a mean of 0.31 Å³ (3.6%), which passes the limit of 6% that was set beforehand, as do its trends. It had no case like this one, so this counts as unchecked."], "vertical_ionisation_energy_eV": {"ωB97M-V": 8.99, "PBE0-D3(BJ)": 8.75, "r²SCAN-D4": 8.63, "B2GP-PLYP-D3(BJ)": 9.02, "CCSD(T)": 9.11}, "Hartree–Fock_orbitals_[binding_eV,kinetic_eV,electrons]": [[10.2, 32.6, 2, "moved to the ionisation energy"], [10.4, 31.5, 2], [11.0, 35.3, 2], [12.3, 17.3, 2], [12.7, 14.8, 2], [13.0, 19.4, 2], [13.7, 19.6, 2], [14.1, 29.1, 2], [14.9, 25.6, 8], [15.5, 24.1, 2], [18.0, 15.5, 2], [19.7, 15.4, 2], [24.8, 44.1, 2], [24.9, 39.2, 2], [27.7, 109.5, 4], [28.0, 118.2, 6], [30.0, 59.8, 2], [97.3, 89.6, 6], [144.5, 59.7, 2], [305.2, 436.0, 4], [422.0, 601.9, 2]], "BEB_cross_section_Å²": {"10 eV": 0.171, "12 eV": 0.809, "15 eV": 2.81, "20 eV": 7.57, "30 eV": 14.0, "50 eV": 19.0, "70 eV": 19.9, "100 eV": 19.1, "200 eV": 15.0, "500 eV": 8.8, "1000 eV": 5.34}, "its_peak": {"eV": 70, "Å²": 19.9}, "BEB_rate_coefficient_for_Maxwellian_electrons_m³_per_s": {"kT = 2 eV": {"value": 5e-16, "with_the_methods'_highest_and_lowest_ionisation_energies": [4.8e-16, 5.6e-16]}, "kT = 3 eV": {"value": 4.1e-15, "with_the_methods'_highest_and_lowest_ionisation_energies": [4e-15, 4.3e-15]}, "kT = 5 eV": {"value": 2.7e-14, "with_the_methods'_highest_and_lowest_ionisation_energies": [2.7e-14, 2.8e-14]}, "kT = 10 eV": {"value": 1.4e-13, "with_the_methods'_highest_and_lowest_ionisation_energies": [1.4e-13, 1.4e-13]}}, "on_G₀W₀'s_levels": {"G₀W₀_levels_[binding_eV,kinetic_eV,electrons,make-up]": [[9.4, 33.7, 2, "61% N 2p, 33% H 1s"], [9.9, 32.9, 2, "76% C 2p"], [10.2, 36.6, 2, "42% N 2p, 22% H 1s"], [11.7, 17.9, 2, "58% H 1s, 33% Si 3p"], [12.1, 14.9, 2, "59% H 1s, 37% Si 3p"], [12.4, 19.9, 2, "39% H 1s, 24% Si 3p"], [12.8, 19.6, 2, "34% Si 3p, 34% H 1s"], [13.0, 29.5, 2, "46% N 2p, 25% Si 3p"], [14.1, 26.1, 8, "56% C 2p, 35% H 1s"], [14.4, 24.5, 2, "25% C 2p, 24% N 2p"], [16.7, 17.1, 2, "42% H 1s, 31% Si 3s"], [18.0, 15.2, 2, "41% Si 3s, 30% H 1s"], [21.9, 42.8, 2, "45% C 2s, 36% H 1s"], [21.9, 49.2, 2, "41% C 2s, 34% H 1s"], [23.8, 103.5, 2, "76% In 4d"], [24.4, 120.7, 4, "99% In 4d"], [24.5, 107.0, 4, "86% In 4d"], [25.3, 58.2, 2, "52% N 2s, 20% In 4d"], [85.1, 89.8, 6, "100% In 4p", "DFT's"], [128.2, 60.5, 2, "98% In 4s", "DFT's"], [279.4, 435.6, 4, "99% C 1s", "DFT's"], [391.0, 601.4, 2, "100% N 1s", "DFT's"]], "BEB_cross_section_Å²": {"10 eV": 0.0967, "12 eV": 0.912, "15 eV": 3.62, "20 eV": 8.93, "30 eV": 16.0, "50 eV": 21.2, "70 eV": 22.0, "100 eV": 21.0, "200 eV": 16.4, "500 eV": 9.57, "1000 eV": 5.8}, "its_peak": {"eV": 68, "Å²": 22.0}, "BEB_rate_coefficient_for_Maxwellian_electrons_m³_per_s": {"kT = 2 eV": 5.8e-16, "kT = 3 eV": 4.8e-15, "kT = 5 eV": 3.2e-14, "kT = 10 eV": 1.6e-13}, "agreement": "Its first level, at 9.38 eV, is 4% above ωB97M-V's vertical ionisation energy. Its peak is 10% above that on Hartree–Fock's levels, and its rate at kT = 3 eV is 19% above theirs."}, "in_ωB97M-V": {"dipole_moment_D": 2.78, "mean_polarisability_Å³": 18.0}, "atoms_in_ωB97X-D3(BJ)_Å": "In 0.000 0.000 0.000; C -1.401 1.469 0.644; H -2.137 1.062 1.351; H -0.865 2.302 1.125; H -1.932 1.876 -0.230; C 0.301 -2.086 0.302; H -0.393 -2.505 1.043; H 1.335 -2.265 0.636; H 0.164 -2.617 -0.653; Si 2.650 -0.250 -1.824; N 1.447 0.813 -1.240; Si 1.351 2.491 -1.542; H 2.043 -1.423 -2.520; H 3.559 0.440 -2.780; H 3.485 -0.815 -0.722; H 0.032 2.866 -2.133; H 1.480 3.292 -0.288; H 2.422 2.930 -2.479", "run_times": ["ωB97X-D3(BJ) relaxations of a neutral species, with its vibrations, and its single points in four functionals and with spin–orbit coupling, and its ions at that structure, its Hartree–Fock orbitals and its dipole in small fields, in PySCF (18 atoms): 728 s on 8 vCPUs (Intel Xeon).", "ωB97X-D3(BJ) single points of a neutral and its cation, with the neutral's Hartree–Fock orbitals and G0W0 levels, in PySCF (18 atoms): 208 s on 8 vCPUs (Intel Xeon)."]}